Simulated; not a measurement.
{"formula": "TlBa2Cr2F11", "space_group": "I4/mmm", "property": "magnetic ordering temperature, exchange couplings and magnons", "method": {"name": "r²SCAN+U (U = 1 eV on Cr) fit to collinear orders' energies, with a classical Monte Carlo", "program": "The DFT code and UppASD 6.0.2", "known_error": "On oxides and fluorides with a U it was mostly too low, and came within a quarter of the measured ordering temperature for 7 of 9 in our first test but only 1 of 11 in a second, where it gave 0.1 to 2 times the measured one, and it was far too high for a ferromagnetic iodide."}, "notes": ["The couplings are from the energies of collinear orders, with the relaxed crystal held. 11 runs were made, in cells of up to 32 atoms. The k-meshes have 16 to 32 points.", "The Curie–Weiss temperature is much rougher than an ordering temperature, and can have the wrong sign where couplings compete.", "A coupling's neighbours are the number of such pairs that an atom of its first site has, on average.", "With the same couplings, quantum spins S would have mean-field and Curie–Weiss temperatures (S + 1)/S times as large as these classical ones.", "With a U the couplings and magnons may still be too strong. Classical spins order too low, which can hide that in the temperature.", "The values leave out spin–orbit coupling.", "The remaining notes are on the crystal's structure and ground state.", "In our tests on five chlorides and bromides, the gap in r²SCAN with a U was up to 1.5 eV too narrow. We have tested no fluoride, whose gap may be several eV too narrow.", "r²SCAN+U can choose the wrong magnetic order, or give one to a crystal that really has none."], "values": {"neel_temperature_K": null, "mean_field_temperature_K": null, "curie_weiss_temperature_K": -49, "model_keeps_the_order": true, "magnon_bandwidth_meV": null, "mean_spins_with_what_they_induce_μB": {"Cr": 3.0}, "chief_couplings": [{"pair": "Cr–Cr", "distance_Å": 3.79, "neighbours": 1, "spins": "opposed", "J_meV": -12.6}, {"pair": "Cr–Cr", "distance_Å": 5.68, "neighbours": 4, "spins": "opposed", "J_meV": -0.03}, {"pair": "Cr–Cr", "distance_Å": 5.92, "neighbours": 4, "spins": "parallel", "J_meV": -0.01}]}, "structure": {"cell": {"a": 5.916, "c": 15.27}, "sites": [["Tl", "2a", 0, 0, 0], ["Ba", "4d", 0, 0.5, 0.25], ["Cr", "4e", 0, 0, 0.376], ["F", "2b", 0, 0, 0.5], ["F", "4e", 0, 0, 0.2513], ["F", "16m", 0.228, 0.228, 0.3682]], "relaxed_in": "r²SCAN+U (U = 1 eV on Cr)", "starting_structure": "a calculated one, made by putting other elements into a structure from the Materials Project or the Crystallography Open Database and relaxing it with the learned potential PET-OMat"}, "ground_state": {"method": "r²SCAN+U", "program": "dft", "energy_above_hull_meV_per_atom": 10, "magnetic_order": "antiferromagnetic"}, "notes_on_the_results": {"notes": ["They are fitted to E = −Σ J e·e over pairs of unit vectors, so a positive J favours parallel spins. There are 4 couplings, out to 7.0 Å, which take in those of longer bonds. Of the couplings, 1 is too small to tell from none, and taken as none. The fit misses the energies by 0.00 meV per spin, where those energies span 13 meV per spin.", "All of one atom's couplings add up to: Cr +12.7 meV. In such a sum each counts as positive where it favours this order. In the model, parallel spins lie 13 meV per spin above this order, with the structure held.", "In the model this order is stable against every small turn, so no spiral, canting or other order lies lower.", "In a classical Monte Carlo (UppASD) it is disordered even at a twenty-fifth of the 49 K of mean field, so no ordering temperature or magnons are given. Its couplings of over a twentieth of the strongest join the spins only into small groups."]}, "run_times": {"this_property": ["r²SCAN+U single point, 8 runs (spin-polarised): from 21 s (16 atoms, 32 k-points) to 47 s (32 atoms, 16 k-points) on 4 vCPUs (Intel Xeon), summing to 4.7 min.", "r²SCAN+U single point, 3 runs (32 atoms, 25 k-points, spin-polarised): 13 to 20 s each on 16 vCPUs (Intel Xeon), summing to 46 s.", "UppASD, classical Heisenberg Monte Carlo temperature scan with the model's ground state and spin waves (2 spins and 9 couplings per cell, supercells of some thousands of spins): 5 s on 16 vCPUs (Intel Xeon).", "Together these used 32 vCPU-minutes."]}}